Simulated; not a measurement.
{"formula": "Y2IrPd", "space_group": "P4/mmm", "property": "Bader charges", "method": {"name": "r²SCAN, with Bader's analysis of the density", "program": "our DFT code", "known_error": "In our tests on over 100 crystals, our DFT code's and VASP's mean charges of an element differed by 0.01 e in the median, and by about 0.3 e at most, in perchlorates, where our DFT code's match a calculation with all the electrons."}, "notes": ["A Bader charge is not an oxidation state: in a salt it's usually smaller, and in an alloy it also counts how the atoms share the space.", "Our own script averages the atoms' charges, and gives any maximum of the density on a bond between two like atoms of a non-metal or metalloid to those atoms.", "Electrons between the atoms, as in an electride, count as an atom's unless the density has a maximum there.", "The values leave out spin–orbit coupling."], "structure": {"cell": {"a": 4.902, "c": 3.423}, "sites": [["Y", "2e", 0, 0.5, 0.5], ["Ir", "1a", 0, 0, 0], ["Pd", "1c", 0.5, 0.5, 0]], "relaxed_in": "r²SCAN", "starting_structure": "a calculated one from the Open Quantum Materials Database"}, "values": {"mean_charges_e": {"Y": 1.67, "Ir": -1.94, "Pd": -1.4}, "mean_basin_volumes_Å3": {"Y": 14.5, "Ir": 28.5, "Pd": 24.7}}, "ground_state": {"method": "r²SCAN", "program": "our DFT code", "energy_above_hull_meV_per_atom": 21, "magnetic_order": "none"}, "notes_on_the_results": {"notes": ["The remaining notes are on the crystal's structure and ground state.", "The crystal lies 21 meV per atom above another structure of this formula, one from the Materials Project in space group Fm-3m."]}, "run_times": {"this_property": ["Our DFT code, r²SCAN single point with Bader charges (4 atoms, 2,560 k-points): 31 s on 4 vCPUs (Intel Xeon)."]}}